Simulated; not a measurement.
{"film": "amorphous As₂Se₃", "guest": "Au", "charge": "+1", "method": "Plane-wave PAW DFT in our DFT code, at Γ, in fixed periodic cells with one added atom of the guest. Many starts were proposed by a learned potential, and r²SCAN found every structure here, with a cutoff of 330 eV, coarse grids and a held total spin. Energies are single points at those structures, with a free spin and the program's search for lower electronic states, in r²SCAN, r²SCAN+rVV10 and PBEsol at 570 eV, and in HSE06 and DD-PBE0 at 510 eV. (The cutoffs are smooth, and the program's warnings quote their upper ends, 10% higher.) Another method may prefer another site, spin or path than r²SCAN's. DD-PBE0 is PBE0 with 1/ε∞ of exact exchange, here 0.13. A full shell with a wide gap was tested for a magnetic state only in r²SCAN. There is no spin–orbit coupling, and no thermal or zero-point term. A cell's highest filled and lowest empty Kohn–Sham levels are given where they lie at the guest, shifted for its images, which can put them outside the gap.", "cells": "The film is modelled by 6 periodic cells, with no surface, which were chosen from 10 for a low energy and a wide gap. First a learned NEP potential quenched them from the melt at a median rate of about 0.5 K/ps under 0.3 GPa, and the learned PET-MAD-S 1.6 annealed those. r²SCAN, in an earlier build of our DFT code, then aged each by keeping whichever of over 100 local disturbances lowered it, and r²SCAN+rVV10 relaxed it to zero stress. This record uses 2 of them.", "check_against_measurements": "r²SCAN's barriers of Ag⁺ and Au⁺ are 33% and 23% under tracers' 0.89 and 1.15 eV in bulk glass (Süptitz and Willert, phys. stat. sol. (a), 1975). In the method's main check, which it missed, singly charged ions' barriers in SiO₂ and As₂Se₃ were about a quarter too low.", "known_errors": "Cells' barriers scatter by a median 21% of their mean. A missed chain leaves a barrier too high, and a missed site too low. Searched twice as hard from another seed, 11 barriers under 2.8 eV moved by a mean of 7% (37% at worst). Higher ones are usually too high: 11 moved by a mean of 12% (39% at worst), mostly downwards. The RPA, at r²SCAN's structures, differed from 113 full shells' barriers by a mean of 4%, and VASP's r²SCAN from 14 barriers by 1%. In cells four times as large, 9 barriers at charge +1 moved by a mean of 1.4%, and 3 other saddles weren't found again. Real films have rarer and deeper traps, and other defects, than a few small cells do.", "film_alone": {"atoms_in_a_cell": {"As": 42, "Se": 63}, "density_g_per_cm3": 4.47, "r²SCAN_permittivity_at_Γ_as_a_median_of_three_cells": {"static": 10.57, "optical": 7.47}, "gap_at_Γ_eV": {"r²SCAN": 1.52, "r²SCAN+rVV10": 1.5, "PBEsol": 1.23, "HSE06": 2.0, "DD-PBE0": 2.0}, "flaws_summed_over_these_cells": {"As with 4 bonds": 1, "Se with 3 bonds": 2, "Se with 1 bonds": 1}}, "definitions": "A cell's barrier is the highest top on the lowest chain of hops found that takes the guest from its lowest site to a site at least 10 Å away, and counts from the lowest site. The search, in r²SCAN, pulled the guest from the low sites in many directions, ran elastic bands between some of them, converged the saddles that mattered, and relaxed to both sides of each. The other methods were run only at the first site and r²SCAN's one or two highest tops, so they can miss their own highest. It's that atom's own barrier, with no field and no other defect. The charge is the whole cell's, and the barrier has no correction for its images. The film's strain energy is that of its atoms as they stand, with the guest taken away, over the untouched film. Its lasting change compares the last site with the first, each emptied and relaxed. Two of the film's atoms count as bonded up to 0.33 Å over their covalent radii's sum, unless both are Si, Ge, B or P and they share two or more N, O or C neighbours. A bond is listed as broken or made only if their distance also changes by over 0.5 Å, and a metal's contacts with metals, Si or Ge aren't listed.", "this_charge's_mean_energy_over_the_stablest_at_mid-gap_eV": {"r²SCAN": 0.22, "HSE06": 0.07}, "mean_barrier_eV": {"r²SCAN": 0.88, "r²SCAN+rVV10": 0.87, "PBEsol": 0.69, "HSE06": 0.93, "DD-PBE0": 0.85}, "methods_spread_percent_of_r²SCAN's": 27, "methods_agree_on_the_cells'_order": true, "rates": {"about": "log₁₀ of the rate a second of such a move, from each method's mean barrier, with an assumed prefactor of 10¹³ a second, no field, and the film and the charge unchanged. An error of 0.2 eV is 1.5 powers of ten at 400 °C.", "100 °C": {"r²SCAN": 1.1, "r²SCAN+rVV10": 1.2, "PBEsol": 3.7, "HSE06": 0.4, "DD-PBE0": 1.5, "r²SCAN's_slowest_and_fastest_cells": [0.6, 1.6]}, "400 °C": {"r²SCAN": 6.4, "r²SCAN+rVV10": 6.5, "PBEsol": 7.8, "HSE06": 6.0, "DD-PBE0": 6.6, "r²SCAN's_slowest_and_fastest_cells": [6.1, 6.7]}}, "by_cell": {"cell 1": {"search": "205 pulls and 12 bands met 112 sites and 24 converged saddles, in 8,494 force calls, of which the last 3,925 gained little or nothing.", "barrier_eV": {"r²SCAN": 0.85, "r²SCAN+rVV10": 0.82, "PBEsol": 0.55, "HSE06": 0.9, "DD-PBE0": 0.82}, "r²SCAN": {"lowest_site": {"film's_bonds_changed": "none", "neighbours_Å": "Se 2.44, Se 2.44", "guest's_Bader_charge_e": 0.02, "cell's_moment_μB": 0, "film's_strain_energy_eV": 0.35, "atoms_within_3.6_Å_of_the_guest_xyz": "Se -1.29 -0.26 -2.05; Se 0.39 0.39 2.38; As -1.19 -1.53 2.65; Se 3.12 -0.48 -1.07; As 1.62 2.99 0.63; As -3.23 -1.25 0.13; Se 0.90 -3.01 -1.59; Se 0.03 3.35 -1.15"}, "highest_top": {"distance_from_the_lowest_site_Å": 7.4, "film's_bonds_changed_since_then": "none", "neighbours_Å": "Se 2.53, Se 2.54, Se 2.88, As 2.91", "guest's_Bader_charge_e": 0.08, "cell's_moment_μB": 0, "film's_strain_energy_eV": 0.27, "atoms_within_3.6_Å_of_the_guest_xyz": "Se -1.78 -0.07 1.80; Se 2.26 -0.61 0.97; Se 0.36 0.36 -2.83; As 0.27 2.79 -0.75; As -0.72 -3.13 0.83; Se -2.27 -2.47 -0.91"}, "hops": [{"top_eV": 0.42, "neighbours_at_the_top_Å": "Se 2.54, As 2.58, As 2.65, Se 2.66, As 3.07", "next_site_eV": 0.31, "neighbours_there_Å": "Se 2.47, Se 2.47, As 2.70, As 2.71", "guest_moves_Å": 4.1, "film's_largest_move_Å": 0.9, "lesser_sites_passed": 3}, {"top_eV": 0.69, "neighbours_at_the_top_Å": "Se 2.50, Se 2.61, Se 2.66, As 2.83, Se 2.91", "next_site_eV": 0.35, "neighbours_there_Å": "Se 2.43, Se 2.47, As 2.88, Se 2.94", "guest_moves_Å": 2.2, "film's_largest_move_Å": 0.7}, {"top_eV": 0.8, "neighbours_at_the_top_Å": "Se 2.54, Se 2.59, Se 2.61, Se 2.81", "next_site_eV": 0.66, "neighbours_there_Å": "Se 2.42, Se 2.42, As 3.11", "guest_moves_Å": 2.9, "film's_largest_move_Å": 1.0, "lesser_sites_passed": 1}, {"top_eV": 0.85, "neighbours_at_the_top_Å": "Se 2.53, Se 2.54, Se 2.88, As 2.91", "next_site_eV": 0.53, "neighbours_there_Å": "Se 2.52, Se 2.58, Se 2.58, As 3.14", "guest_moves_Å": 2.3, "film's_largest_move_Å": 0.8}, {"top_eV": 0.74, "neighbours_at_the_top_Å": "Se 2.46, Se 2.71, Se 2.88, Se 2.90, As 3.15", "next_site_eV": 0.53, "neighbours_there_Å": "Se 2.43, Se 2.48, Se 3.05, Se 3.15", "guest_moves_Å": 1.2, "film's_largest_move_Å": 0.7}, {"top_eV": 0.71, "top_is": "a site with next to no barrier beside it", "neighbours_at_the_top_Å": "Se 2.45, Se 2.52, Se 2.94, Se 3.11, Se 3.13", "next_site_eV": 0.71, "neighbours_there_Å": "Se 2.45, Se 2.52, Se 2.94, Se 3.11, Se 3.13", "guest_moves_Å": 1.4, "film's_largest_move_Å": 0.4}], "film's_bonds_changed_at_the_end": "none", "lasting_change_in_the_film_eV": 0.04}}, "cell 2": {"search": "149 pulls and 7 bands met 98 sites and 25 converged saddles, in 7,034 force calls, of which the last 4,067 gained little or nothing.", "barrier_eV": {"r²SCAN": 0.92, "r²SCAN+rVV10": 0.91, "PBEsol": 0.83, "HSE06": 0.95, "DD-PBE0": 0.88}, "r²SCAN": {"lowest_site": {"film's_bonds_changed": "none", "neighbours_Å": "Se 2.46, Se 2.46, As 2.80, Se 3.00", "guest's_Bader_charge_e": 0.04, "cell's_moment_μB": 0, "film's_strain_energy_eV": 0.38, "atoms_within_3.6_Å_of_the_guest_xyz": "Se -0.29 -1.29 -2.07; Se 0.18 0.84 2.31; As 0.41 2.44 -1.31; Se 0.53 -2.54 1.51; Se 2.62 1.43 -1.28; Se -3.02 1.18 0.47; As -2.51 -1.75 -1.36"}, "highest_top": {"distance_from_the_lowest_site_Å": 6.8, "film's_bonds_changed_since_then": "none", "neighbours_Å": "Se 2.53, Se 2.70, Se 2.73, Se 2.81", "guest's_Bader_charge_e": 0.07, "cell's_moment_μB": 0, "film's_strain_energy_eV": 0.43, "atoms_within_3.6_Å_of_the_guest_xyz": "Se -1.93 -1.63 -0.13; Se 0.05 2.58 0.79; Se 2.27 0.10 -1.51; Se 0.92 -0.55 2.60; As -0.13 -3.23 0.49; As -1.32 1.80 -2.53; As -1.89 -1.56 -2.61"}, "hops": [{"top_eV": 0.48, "neighbours_at_the_top_Å": "Se 2.42, Se 2.57, Se 2.72", "next_site_eV": 0.25, "neighbours_there_Å": "Se 2.40, Se 2.41, Se 3.12", "guest_moves_Å": 1.9, "film's_largest_move_Å": 0.9}, {"top_eV": 0.69, "neighbours_at_the_top_Å": "Se 2.46, Se 2.59, Se 2.68", "next_site_eV": 0.26, "neighbours_there_Å": "Se 2.41, Se 2.44", "guest_moves_Å": 2.4, "film's_largest_move_Å": 1.1}, {"top_eV": 0.67, "neighbours_at_the_top_Å": "Se 2.43, As 2.60, Se 2.67, Se 2.97", "next_site_eV": 0.33, "neighbours_there_Å": "Se 2.44, Se 2.46, As 2.66, As 3.05", "guest_moves_Å": 2.2, "film's_largest_move_Å": 0.4}, {"top_eV": 0.7, "neighbours_at_the_top_Å": "Se 2.42, Se 2.48, Se 2.76", "next_site_eV": 0.37, "neighbours_there_Å": "Se 2.47, Se 2.48, Se 3.00, Se 3.08", "guest_moves_Å": 2.6, "film's_largest_move_Å": 0.7, "lesser_sites_passed": 1}, {"top_eV": 0.92, "neighbours_at_the_top_Å": "Se 2.53, Se 2.70, Se 2.73, Se 2.81", "next_site_eV": 0.6, "neighbours_there_Å": "Se 2.42, Se 2.47, As 3.06, Se 3.12", "guest_moves_Å": 4.3, "film's_largest_move_Å": 0.5, "lesser_sites_passed": 2}, {"top_eV": 0.85, "neighbours_at_the_top_Å": "Se 2.41, Se 2.55, Se 2.63", "next_site_eV": 0.06, "neighbours_there_Å": "Se 2.41, Se 2.45, Se 3.05", "guest_moves_Å": 4.3, "film's_largest_move_Å": 0.6, "lesser_sites_passed": 2}], "film's_bonds_changed_at_the_end": {"broken": {"As–Se": 1}, "made": {"As–Se": 1}}, "lasting_change_in_the_film_eV": 0.0}}}, "doubts": ["Some of these results are doubtful; see the notes after them."], "notes_on_the_results": {"doubts": ["At the lowest site in cell 1, the guest binds to or undoes a flaw of the cell's own (As with 4 bonds), which may hold some of the charge, and may be rarer in a real film.", "At the lowest site in cell 2, the guest binds to or undoes a flaw of the cell's own (Se with 1 bonds), which may hold some of the charge, and may be rarer in a real film."]}, "run_times": ["further relaxations at one charge, in r²SCAN at the searches' cutoff, in our DFT code, 2 runs (106 atoms): 97 to 112 s each on one H200.", "a stretch of the search for hops, in r²SCAN at the searches' cutoff, in our DFT code, 2 runs (106 atoms): 832 to 944 s each on one H200.", "bands that could complete a lower chain, in r²SCAN at the searches' cutoff, in our DFT code (106 atoms): 45 s on one H100.", "single points in r²SCAN, with the search for lower states, in our DFT code, 7 runs (105 to 106 atoms): 197 to 1,119 s each on 8 vCPUs (AMD EPYC).", "single points in r²SCAN, then r²SCAN+rVV10, then PBEsol, with the search for lower states, in our DFT code, 6 runs (106 atoms): 310 to 751 s each on 8 vCPUs (AMD EPYC, Intel Xeon).", "single points in HSE06, then DD-PBE0, with the search for lower states, in our DFT code, 6 runs (106 atoms): 24 to 57 s each on one H200.", "relaxations of the film with the guest taken out, in r²SCAN at the searches' cutoff, in our DFT code, 2 runs (105 atoms): 179 to 180 s each on 4 vCPUs (AMD EPYC)."]}